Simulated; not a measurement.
{"formula": "Ba4Mg3", "space_group": "R-3m", "property": "Bader charges", "method": {"name": "r²SCAN, with Bader's analysis of the density", "program": "our DFT code", "known_error": "In our tests on over 100 crystals, our DFT code's and VASP's mean charges of an element differed by 0.01 e in the median, and by about 0.3 e at most, in perchlorates, where our DFT code's match a calculation with all the electrons."}, "notes": ["Sites are numbered by element in the order of the structure's list, and are given only where an element's atoms differ by 0.05 e or more.", "A Bader charge is not an oxidation state: in a salt it's usually smaller, and in an alloy it also counts how the atoms share the space.", "Our own script averages the atoms' charges, and gives any maximum of the density on a bond between two like atoms of a non-metal or metalloid to those atoms.", "Electrons between the atoms, as in an electride, count as an atom's unless the density has a maximum there."], "caution": "The crystal's structure or ground state is in some doubt; see the notes after the results.", "structure": {"cell": {"a": 6.19, "c": 30.128}, "sites": [["Ba", "6c", 0, 0, 0.1255], ["Ba", "6c", 0, 0, 0.377], ["Mg", "3a", 0, 0, 0], ["Mg", "6c", 0, 0, 0.2547]], "relaxed_in": "r²SCAN", "starting_structure": "a calculated one from the Alexandria database"}, "values": {"mean_charges_e": {"Ba": 0.86, "Mg": -1.15}, "charges_of_unlike_sites_e": {"Mg1": -0.89, "Mg2": -1.28}, "mean_basin_volumes_Å3": {"Ba": 41.9, "Mg": 55.2}}, "ground_state": {"method": "r²SCAN", "program": "our DFT code", "energy_above_hull_meV_per_atom": 73, "magnetic_order": "none"}, "notes_on_the_results": {"notes": ["The remaining notes are on the crystal's structure and ground state.", "Another structure of this formula, one from Alexandria in space group I4/mmm, lies 15 meV per atom below the crystal."]}, "run_times": {"this_property": ["Our DFT code, r²SCAN single point with Bader charges (7 atoms, 256 k-points): 14 s on 4 vCPUs (Intel Xeon)."]}}